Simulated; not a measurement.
{"formula": "BaGa2Te4", "space_group": "I422", "property": "electric field gradients and quadrupole couplings", "method": {"name": "r²SCAN+rVV10", "program": "dft", "known_error": "In our tests on 74 crystals, 83 quadrupole couplings of various elements lay typically 10% from the measured ones, and within 25% four times in five, though small ones can be far off."}, "notes": ["The gradients are for atoms at rest. Vzz is the tensor's principal value of largest size. A coupling is the size of eQVzz/h, for the isotope's tabulated quadrupole moment Q (Stone, IAEA, INDC(NDS)-0833, 2021).", "Spin–orbit coupling is left out, which can move the gradients at and beside Te. In our tests it moved some heavy elements' by next to nothing, and Bi's in Bi₂Se₃ by over half.", "The remaining notes are on the crystal's structure and ground state.", "Without spin–orbit coupling, a narrow gap in r²SCAN+rVV10 of a compound of Sb, Te, Hg or Tl can be too wide as well as too narrow.", "With spin–orbit coupling a gap in r²SCAN+rVV10 is usually too narrow, so it needn't be nearer the real one than the gap without."], "caution": "The crystal's structure or ground state is in some doubt; see the notes after the results.", "structure": {"cell": {"a": 8.509, "c": 6.719}, "sites": [["Ba", "2a", 0, 0, 0], ["Ga", "4c", 0, 0.5, 0], ["Te", "8j", 0.1691, 0.6691, 0.25]], "relaxed_in": "r²SCAN+rVV10", "starting_structure": "a calculated one from the Materials Project"}, "values": {"sites": {"Ba": {"Vzz_1e21_V_per_m2": 2.74, "asymmetry": 0.0, "isotope": "137Ba", "quadrupole_coupling_size_MHz": 15.6, "highest_NQR_line_MHz": 7.82}, "Ga": {"Vzz_1e21_V_per_m2": 0.86, "asymmetry": 0.2, "Vzz_axis": "at right angles to c", "isotope": "69Ga", "quadrupole_coupling_size_MHz": 3.55, "highest_NQR_line_MHz": 1.79}, "Te": {"Vzz_1e21_V_per_m2": -36.6, "asymmetry": 0.37}}}, "ground_state": {"method": "r²SCAN+rVV10", "program": "dft", "energy_above_hull_meV_per_atom": 7, "magnetic_order": "none"}, "notes_on_the_results": {"notes": ["By Löwdin's projections, Ga's p orbital along the axis of Vzz holds 0.63 electrons, and the two across it 0.62 each on average. These counts move charge from anions to cations, so they compare only between sites with like neighbours, and to about 0.03 electron. In our tests an imbalance of under 0.2 electron followed the gradient poorly.", "The remaining notes are on the crystal's structure and ground state.", "The crystal lies 7 meV per atom above another structure of this formula, one built by analogy with a form of BaAl₂Te₄, in space group P4/nbm."]}, "run_times": {"this_property": ["r²SCAN+rVV10 single point with electric field gradients (7 atoms, 192 k-points): 17 s on 4 vCPUs (AMD EPYC).", "r²SCAN+rVV10 single point (7 atoms, 192 k-points): 18 s on 4 vCPUs (AMD EPYC).", "Together these used 2.3 vCPU-minutes."]}}